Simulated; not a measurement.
{"formula": "La2Rh4InGa3", "space_group": "P-4m2", "property": "relaxed structure and formation energy", "method": {"name": "r²SCAN", "program": "dft", "known_error": "On alloys and other crystals with few anions or none in our tests, it missed measured formation enthalpies by 0.05 eV per atom and volumes by 1.5% on average. Its competing phases and elements may have used any of our builds. Put on one zero, their energies agreed within 0.13 meV per atom in nine of ten, but about one magnetic run in fifty ended in another state."}, "notes": ["A learned potential took the relaxation's first steps, and DFT finished it. No distortion of lower symmetry was looked for, except any that an order of spins or orbitals brings, so the crystal may be unstable against one.", "The hull is built from a list of measured and predicted phases of these elements, in the same method. Most of those were relaxed by a learned potential and then loosely by DFT, which in a few left the potential's cell as it was.", "In our tests the cohesive energies of 22 transition metals missed by 0.4 eV per atom on average, and a compound carries its elements' errors in proportion.", "The states at the Fermi level are averaged over about 0.1 eV.", "A label such as Rh1 counts that element's sites, in the structure's order.", "The formation energy is relative to double hcp La, fcc Rh, tetragonal In and α-Ga.", "Our list of phases has no other structure of this formula, so none was compared."], "structure": {"cell": {"a": 4.355, "c": 10.304}, "sites": [["La", "2g", 0, 0.5, 0.2333], ["Rh", "1a", 0, 0, 0], ["Rh", "1b", 0.5, 0.5, 0], ["Rh", "2g", 0, 0.5, 0.6419], ["In", "1c", 0.5, 0.5, 0.5], ["Ga", "1d", 0, 0, 0.5], ["Ga", "2g", 0, 0.5, 0.883]], "relaxed_in": "r²SCAN", "before_relaxation": {"source": "a calculated one from the Alexandria database", "space_group": "P-4m2", "cell": {"a": 4.374, "c": 10.421}, "sites": [["La", "2g", 0, 0.5, 0.233], ["Rh", "1a", 0, 0, 0], ["Rh", "1b", 0.5, 0.5, 0], ["Rh", "2g", 0, 0.5, 0.6435], ["In", "1c", 0.5, 0.5, 0.5], ["Ga", "1d", 0, 0, 0.5], ["Ga", "2g", 0, 0.5, 0.8821]]}}, "values": {"formation_energy_eV_per_atom": -0.833, "energy_above_hull_meV_per_atom": 33, "cohesive_energy_eV_per_atom": 4.89, "band_gap_eV": 0.0, "states_at_fermi_level_per_eV_per_atom": 0.42, "unenhanced_sommerfeld_coefficient_mJ_per_K2_per_mol_of_atoms": 1.0, "density_g_per_cm3": 8.61, "volume_Å3_per_atom": 19.54, "magnetic_order": "none", "dimensions_of_bonding": 3, "is_polar": false, "nearest_neighbours_Å": {"Rh–Ga": 2.48, "Rh–In": 2.62, "La–Rh": 3.24}, "neighbours": {"La": "8 Rh (4 at 3.24 and 4 at 3.34 Å), 7 Ga (4 at 3.30, 2 at 3.51 and 1 at 3.61 Å) and 2 In at 3.51 Å", "Rh1 and Rh2": "4 Ga at 2.49 Å, 4 Rh at 3.08 Å and 4 La at 3.24 Å", "Rh3": "3 Ga (1 at 2.48 and 2 at 2.62 Å), 2 In at 2.62 Å and 4 La at 3.34 Å", "In": "4 Rh at 2.62 Å, 4 Ga at 3.08 Å and 4 La at 3.51 Å [distorted cuboctahedron]", "Ga1": "4 Rh at 2.62 Å, 4 In at 3.08 Å and 4 La at 3.51 Å [distorted cuboctahedron]", "Ga2": "5 Rh (1 at 2.48 and 4 at 2.49 Å) and 4 La at 3.30 Å"}, "shortest_distances_of_other_pairs_Å": {"Ga–Ga": 3.91}, "lowest_mixture_of_other_formulas": [{"formula": "LaRh2Ga2", "space_group": "I4/mmm", "share_of_atoms": 0.5, "formation_energy_eV_per_atom": -0.9, "structure_is_from": "OQMD"}, {"formula": "LaRh3Ga2", "space_group": "P6/mmm", "share_of_atoms": 0.3, "formation_energy_eV_per_atom": -0.872, "structure_is_from": "the Materials Project"}, {"formula": "LaRhIn2", "space_group": "Cmcm", "share_of_atoms": 0.2, "formation_energy_eV_per_atom": -0.772, "structure_is_from": "the Materials Project"}], "energy_above_that_mixture_meV_per_atom": 33}, "notes_on_the_results": {"notes": ["No lower state came from starting with parallel or opposed spins."]}, "run_times": {"relaxation_and_ground_state": ["The learned potential PET-MAD, first guess at the structure, which DFT may not use (10 atoms): 15 s on 4 vCPUs (AMD EPYC).", "r²SCAN single point, 8 runs (10 atoms): from 11 s (192 k-points, light settings) to 29 s (192 k-points, spin-polarised, light settings) on 4 vCPUs (AMD EPYC), summing to 2.6 min.", "r²SCAN single point, 4 runs (20 atoms, spin-polarised, light settings): from 18 s (98 k-points) to 34 s (96 k-points) on 16 vCPUs (AMD EPYC), summing to 95 s.", "r²SCAN relaxation (10 atoms, 196 k-points, 5 steps): 25 s on 4 vCPUs (AMD EPYC).", "r²SCAN single point with band energies (10 atoms, 256 k-points, bands at 115 k-points): 12 s on 16 vCPUs (AMD EPYC).", "Together these used 42 vCPU-minutes."]}}